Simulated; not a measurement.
{"formula": "BaLaNiSe3", "space_group": "Cmcm", "property": "effective masses", "method": {"name": "r²SCAN+rVV10 without spin–orbit coupling or phonons, as the bare bands' conductivity masses, averaged over each edge's carriers at 300 K", "program": "The DFT code and BoltzTraP2 26.3.1", "known_error": "We have no test on magnets, whose masses depend strongly on the functional."}, "notes": ["A carrier's mass is the harmonic mean over directions.", "The distance to the next band is the least at one k-point, among the states within 0.1 eV of the edge.", "The masses are averaged over magnetic domains.", "The moments are held in their order, which a real crystal may have lost at 300 K. Another order, even of nearly the same energy, can halve or double a heavy mass.", "The remaining notes are on the crystal's structure and ground state.", "A non-collinear magnetic order, of which none was calculated, may be lower.", "r²SCAN's large moments can open a gap in a chalcogenide or pnictide of Fe, Co or Ni that is really a metal, as FeSe is, though a real gap may also be over twice as wide.", "r²SCAN+rVV10 can choose the wrong magnetic order, or give one to a crystal that really has none."], "caution": "Some of these results are doubtful; see the notes after them.", "values": {"electron_mass_mₑ": 1.9, "electron_masses_by_direction_mₑ": {"along b": 1.7, "along a": 1.7, "along c": 2.3}, "electron_density_of_states_mass_mₑ": 2.2, "effective_density_of_conduction_states_at_300_K_per_cm3": 8e+19, "distance_to_the_next_conduction_band_of_its_spin_eV": 0.0, "hole_mass_mₑ": 1.8, "hole_masses_by_direction_mₑ": {"along a": 0.99, "along c": 2.0, "along b": 6.0}, "hole_density_of_states_mass_mₑ": 1.8, "effective_density_of_valence_states_at_300_K_per_cm3": 6.1e+19, "distance_to_the_next_valence_band_of_its_spin_eV": 0.01}, "structure": {"cell": {"a": 4.309, "b": 13.432, "c": 11.303}, "sites": [["Ba", "4c", 0, 0.257, 0.25], ["La", "4a", 0, 0, 0], ["Ni", "4c", 0, 0.5351, 0.25], ["Se", "4c", 0, 0.9408, 0.25], ["Se", "8f", 0, 0.3587, 0.5739]], "relaxed_in": "r²SCAN+rVV10", "starting_structure": "a calculated one from the Alexandria database"}, "ground_state": {"method": "r²SCAN+rVV10", "program": "dft", "energy_above_hull_meV_per_atom": 73, "magnetic_order": "antiferromagnetic"}, "notes_on_the_results": {"notes": ["The gap of these bands, 0.42 eV, is well under HSE06's, 1.39, but HSE06 can overstate the gaps of such compounds, so either may be the nearer.", "The real crystal may be a metal, without these band edges.", "The magnetic cell is twice as large as the crystal's primitive cell. That folds the bands, so the next band can be the same one, brought from another wavevector.", "The remaining notes are on the crystal's structure and ground state.", "Against the structure on which the magnetic orders were first compared, the lowest one's relaxation strains the crystal by up to 2.7% and shifts atoms by up to 0.13 Å."]}, "run_times": {"this_property": ["r²SCAN+rVV10 single point with band energies, 7 runs (24 atoms, 72 k-points, spin-polarised): from 52 s (bands at 1 k-point) to 6.2 min (bands at 320 k-points) on 16 vCPUs (AMD EPYC), summing to 22 min.", "BoltzTraP2, band interpolation and Boltzmann transport (24 atoms, 16 bands, 479 irreducible k-points): 13 s on 4 vCPUs (Intel Xeon).", "Together these used 5.8 vCPU-hours."]}}